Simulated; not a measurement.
{"formula": "Cs3SbS4·H2O", "space_group": "P2_1/c", "property": "Mössbauer parameters", "of": {"nucleus": "121Sb"}, "method": {"name": "r²SCAN+rVV10", "program": "dft", "known_error": "In our tests its isomer shifts missed 16 measured ones by 0.5 mm/s on average, and its quadrupole couplings missed 83 measured ones of various elements, three of them Sb's, by 10% in the median."}, "notes": ["The parameters are for atoms at rest. Velocities are for the γ ray of 37.13 keV. The coupling is eQVzz, for the ground level's tabulated quadrupole moment Q of −543 mb (Stone, IAEA, INDC(NDS)-0833, 2021).", "The isomer shift is against InSb, from the density at the nucleus by a straight line that is fitted to the measured shifts of 16 sites. In our tests that line put InSb itself at +0.47 mm/s, and not at zero. How well it ranks similar crystals hasn't been tested.", "Spin–orbit coupling is left out, which can move the gradients at and beside Sb. In our tests it moved some heavy elements' by next to nothing, and Bi's in Bi₂Se₃ by over half.", "Where the asymmetry is near 1, the signs and Vzz's axis say little.", "The remaining notes are on the crystal's structure and ground state.", "The gap in r²SCAN+rVV10 is typically 20 to 30% too narrow, by our tests."], "structure": {"cell": {"a": 9.788, "b": 9.858, "c": 15.957, "beta": 126.96}, "sites": [["Cs", "4e", 0.0763, 0.0845, 0.4259], ["Cs", "4e", 0.2161, 0.5726, 0.4586], ["Cs", "4e", 0.3987, 0.6344, 0.7952], ["Sb", "4e", 0.2503, 0.2095, 0.7767], ["O", "4e", 0.2701, 0.6533, 0.0963], ["H", "4e", 0.3128, 0.5993, 0.1596], ["H", "4e", 0.366, 0.6564, 0.0916], ["S", "4e", 0.0139, 0.6744, 0.7555], ["S", "4e", 0.2159, 0.1785, 0.1363], ["S", "4e", 0.3776, -0.0031, 0.8023], ["S", "4e", 0.4329, 0.1672, 0.4324]], "relaxed_in": "r²SCAN+rVV10", "starting_structure": "a calculated one from the Materials Project"}, "values": {"sites": {"Sb": {"isomer_shift_mm_per_s": 3.01, "quadrupole_coupling_mm_per_s": -0.5, "Vzz_1e21_V_per_m2": 1.14, "asymmetry": 0.89, "Vzz_axis": "at 89° to its shortest bond (to S)"}}}, "ground_state": {"method": "r²SCAN+rVV10", "program": "dft", "energy_above_hull_meV_per_atom": 0, "magnetic_order": "none"}, "notes_on_the_results": {"notes": ["By Löwdin's projections, Sb's valence shell holds 1.31 s and 2.48 p electrons, of which the p orbital along the axis of Vzz holds 0.83 electrons, and the two across it 0.83 each on average. These counts move charge from anions to cations, so they compare only between sites with like neighbours, and to about 0.03 electron. In our tests an imbalance of under 0.2 electron followed the gradient poorly. In a few test crystals an s electron was worth about −19 mm/s of shift, and a p electron +1."]}, "run_times": {"this_property": ["r²SCAN+rVV10 single point with electric field gradients (44 atoms, 36 k-points): 30 s on 16 vCPUs (AMD EPYC).", "r²SCAN+rVV10 single point (44 atoms, 36 k-points): 49 s on 16 vCPUs (AMD EPYC).", "Together these used 21 vCPU-minutes."]}}